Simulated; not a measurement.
{"formula": "Zr2N2Te", "space_group": "P-3m1", "property": "band gap", "method": {"name": "HSE06, without phonons or spin–orbit coupling, but for the values that name the coupling", "program": "dft", "known_error": "In our tests HSE06 closed several narrow gaps, of up to 0.3 eV, and an optical one of 0.75 eV. A zero can also be false where the real crystal has a lower symmetry."}, "notes": ["The calculation keeps the crystal's symmetry, so it could miss a gap that needs orbitals or charges to order, or atoms to pair."], "caution": "The crystal's structure or ground state is in some doubt; see the notes after the results.", "values": {"band_gap_eV": 0.0, "band_gap_with_spin_orbit_eV": 0.0}, "structure": {"cell": {"a": 3.697, "c": 7.088}, "sites": [["Zr", "2d", "1/3", "2/3", 0.3198], ["N", "2d", "1/3", "2/3", 0.625], ["Te", "1a", 0, 0, 0]], "relaxed_in": "r²SCAN", "starting_structure": "a calculated one from the Alexandria database"}, "ground_state": {"method": "r²SCAN", "program": "dft", "energy_above_hull_meV_per_atom": 5, "band_gap_eV": 0.0, "band_gap_with_spin_orbit_eV": 0.0, "magnetic_order": "none"}, "notes_on_the_results": {"notes": ["When HSE06 is made self-consistent with spin–orbit coupling, there is still no gap.", "The remaining notes are on the crystal's structure and ground state.", "The crystal lies 5 meV per atom above another structure of this formula, one built by analogy with a form of Zr₂N₂Se, in space group P6_3/mmc."]}, "run_times": {"this_property": ["HSE06 single point with band energies (5 atoms, 243 k-points, bands at 2 k-points): 15 s on 16 vCPUs (AMD EPYC).", "r²SCAN+SOC single point with band energies (5 atoms, 375 k-points, with a search for the band edges over many further k-points): 7 s on 16 vCPUs (AMD EPYC).", "HSE06+SOC single point with band energies (5 atoms, 243 k-points, bands at 1 k-point): 57 s on 16 vCPUs (AMD EPYC).", "Together these used 21 vCPU-minutes."]}}